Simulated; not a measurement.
{"formula": "Sr3CaHf4O12", "space_group": "Pm", "property": "point defect", "of": {"defect": "Hf on Ca's site"}, "method": {"name": "HSE06 supercell at one k-point, with the atoms held where r²SCAN left them after a search in PBEsol, and corrected for its size", "program": "VASP 6.6.1, with our DFT code for the band gap and the permittivities, and pydefect 0.10.1 for the correction"}, "notes": ["Charges from +2 to −4 were calculated, in a supercell of 80 atoms whose images lie 11.4 Å apart. There, at one mean-value k-point, away from Γ, VASP relaxed 27 defect structures with PBEsol, and then, with r²SCAN, the best at each charge that the defect held. A relaxation stops, often at its first step in the second functional, once it is predicted to gain under 4 meV more in the first or 8 meV in the second, and that gain is counted. One that runs out of steps may have up to 50 meV left. The size correction (after Kumagai and Oba) uses a static permittivity of 26 to 33 by axis.", "Each charge's spin was chosen at a k-point that splits degenerate levels, and in PBEsol unless another came close there, so a higher one may be the true one. Only the nearest neighbours are listed, so longer bonds may be left out.", "The remaining notes are on the crystal's structure and ground state.", "The gap in r²SCAN is typically 20 to 30% too narrow, by our tests."], "caution": "Some of these results are doubtful; see the notes after them.", "values": {"host_band_gap_eV": 5.91, "stable_charges": [2, 0, -1, -2], "transition_levels": [{"charges": "+2/0", "above_valence_band_eV": 5.34, "below_conduction_band_eV": 0.57}, {"charges": "0/-1", "above_valence_band_eV": 5.69, "below_conduction_band_eV": 0.22}, {"charges": "-1/-2", "above_valence_band_eV": 5.9, "below_conduction_band_eV": 0.01}]}, "structure": {"cell": {"a": 5.718, "b": 8.121, "c": 5.782, "beta": 90.16}, "sites": [["Sr", "1a", 0, 0, 0], ["Sr", "1a", 0.4846, 0, 0.507], ["Sr", "1b", 0.4981, 0.5, 0.4436], ["Ca", "1b", 0.9856, 0.5, 0.9306], ["Hf", "2c", 0.4928, 0.2525, 0.9738], ["Hf", "2c", 0.9938, 0.2519, 0.4712], ["O", "1a", 0.5635, 0, 0.9655], ["O", "1a", 0.9202, 0, 0.4485], ["O", "1b", 0.0655, 0.5, 0.5124], ["O", "1b", 0.3994, 0.5, 0.9856], ["O", "2c", 0.2092, 0.2093, 0.757], ["O", "2c", 0.2846, 0.2158, 0.2631], ["O", "2c", 0.7085, 0.2872, 0.6882], ["O", "2c", 0.7877, 0.3009, 0.1794]], "relaxed_in": "r²SCAN", "starting_structure": "a calculated one from the Materials Project"}, "ground_state": {"method": "r²SCAN", "program": "our DFT code", "energy_above_hull_meV_per_atom": 8, "magnetic_order": "none"}, "notes_on_the_results": {"notes": ["VASP then ran HSE06 on eight of the defect's structures and on the perfect cell, with the atoms held. Those are the states that were stable in r²SCAN or might become so, with any other spin that lay lowest in PBEsol but that neither of the two could hold, and the hybrid hasn't tested any other charge. The valence-band top is the perfect cell's highest level, moved by r²SCAN's step from its k-point to the true top, and the gap of 5.9 eV is HSE06's by our DFT code. These values leave out spin–orbit coupling, which narrows the ground state's gap by 0.09 eV.", "As the Fermi level rises through the gap, the defect's charge goes from +2 to 0, then −1, then −2. (+2/0) lies 5.34 eV above the valence-band top and 0.57 eV below the conduction-band bottom. It takes more than one electron at once (negative U), and there the charge +1 lies 0.11 eV higher. (0/−1) lies 5.69 eV above the valence-band top and 0.22 eV below the conduction-band bottom. (−1/−2) lies 5.90 eV above the valence-band top and 0.01 eV below the conduction-band bottom.", "Counting from the valence-band top, the study from r²SCAN's energies, in the same gap, has (+2/+1) at 5.19 eV; (+1/0) unsettled at 5.51 eV; (0/−1) at 5.61 eV; (−1/−2) at 5.82 eV. That study's energy at a charge of +1 isn't plain r²SCAN's, whose self-interaction tends to spread a carrier. The trapped electron's energy is taken from its orbital, as calculated in the same structure without that carrier.", "At a charge of +2, it has 8 O at 2.14 to 2.94 Å, where Ca had 8 O at 2.39 to 2.87 Å. At a charge of 0, it has 5 O at 2.11 to 2.36 Å, where Ca had 8 O at 2.39 to 2.87 Å (of which 3 O are now 3.25 to 3.45 Å away), and lies 0.7 Å off the site, and one O atom has moved 0.8 Å away from the defect's site. At a charge of −1, with one unpaired electron and 52% of the atoms' spin on one Hf, it has 5 O at 2.14 to 2.43 Å, where Ca had 8 O at 2.39 to 2.87 Å (of which 3 O are now 3.36 to 3.49 Å away), and lies 0.7 Å off the site, and one O atom has moved 0.8 Å away from the defect's site. At a charge of −2, with two unpaired electrons and 54% of the atoms' spin on one Hf, it has 5 O at 2.26 to 2.39 Å, where Ca had 8 O at 2.39 to 2.87 Å (of which 3 O are now 3.40 to 3.52 Å away), and lies 0.8 Å off the site, and one O atom has moved 0.9 Å away from the defect's site.", "With self-interaction taken out, the study in r²SCAN traps an electron 0.71 eV from the conduction-band bottom, at a charge of +1. Methods can differ by half an eV or more on such a carrier, even on one structure.", "Where Hf has a partly filled d or f shell, its levels are less sure, since its structures and spins come from semilocal functionals, and a hybrid too can misplace such a shell. That near the conduction-band bottom, and at so high a charge, (−1/−2) may not lie in the gap at all, given the error of the correction for the cell's size.", "In r²SCAN another spin lay about as low at a charge of −2. The hybrid may not have been run with that spin, so such a charge may be more stable than it seems here.", "The charge −1 is stable by only 0.10 eV, which is within this method's error, so it may not be stable at all. HSE06 often makes so wide a gap too narrow, by a few tenths of an eV or, in the widest, by over 2 eV, so levels may lie further from one edge or both than is given, and one just inside the true gap may be missed."], "on_the_method": {"known_error": "This sort of defect wasn't checked systematically, but donors' levels deeper than 0.1 eV were 0.3 eV from measured ones on average, and anion vacancies' 0.5 eV."}}, "run_times": {"this_property": ["Our DFT code, r²SCAN single point (20 atoms, 36 k-points): 29 s on 4 vCPUs (Intel Xeon).", "Our DFT code, HSE06 single point with band energies (20 atoms, 24 k-points, bands at 1 k-point): 89 s on 16 vCPUs (Intel Xeon).", "Our DFT code, r²SCAN single point with band energies (20 atoms, 64 k-points, bands at 4 k-points): 43 s on 4 vCPUs (Intel Xeon).", "Our DFT code, r²SCAN DFPT Γ-point phonons, permittivity and Born charges with their ground state (20 atoms, 36 k-points, further k-points of its own for the field's response): 1.8 min on 16 vCPUs (Intel Xeon).", "pydefect, finite-size charge corrections, 44 runs: 1 to 3 s each on 4 vCPUs, summing to 87 s.", "Its runs, timed or not, include those on the perfect crystal, and the semilocal search for the defect's structures."]}}